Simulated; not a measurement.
{"formula": "TaRuRhPt", "space_group": "Pmmm", "property": "orbital make-up of the electronic states", "method": {"name": "r²SCAN, with Löwdin's projections of the states", "program": "our DFT code", "known_error": "In our tests on 61 crystals, our DFT code and VASP agreed within 0.05 eV on a centre and 1 point on a share nine times in ten, but another choice of orbitals often changes a share by 10 to 60% of itself, and typically moves a centre by 0.1 eV, or by 0.3 for an early metal's d and 0.7 for a metal's p."}, "notes": ["Our DFT code projects the states on free atoms' orbitals, made orthogonal by Löwdin's method, and our own script averages over energy, so counts and shares are approximate.", "A shell's centre is the mean energy of the middle 80% of its filled states, over all its element's atoms, and its marks are the means around their 10% and 90% points. Its count includes its share of the bonds, so a formally empty shell has one too.", "Energies are from the Fermi level, and states are counted down to −12 eV, or −17 for Ta 5d. A shell may have gaps between its marks, so its centre is a mean and needn't be a level. Weight in a distant band can pull a mark far out, and the centre too.", "Densities of states are of both spins, and are converged to about 5%, except beside narrow peaks and in dips. Those at the Fermi level are averaged over about 0.1 eV, so beside a steep edge they take in its tail.", "The rest of the states lies in shells that aren't named, such as most elements' outer s, or in no orbital, as between the atoms. Most metals' empty p shells aren't projected on, so their neighbours' counts and shares take in part of that weight.", "These states are calculated without spin–orbit coupling, which would split Pt 5d and Ta 5d."], "structure": {"cell": {"a": 3.814, "b": 3.881, "c": 3.983}, "sites": [["Ta", "1a", 0, 0, 0], ["Ru", "1f", 0.5, 0.5, 0], ["Rh", "1d", 0.5, 0, 0.5], ["Pt", "1g", 0, 0.5, 0.5]], "relaxed_in": "r²SCAN", "starting_structure": "a calculated one from the Alexandria database"}, "values": {"filled_shells": {"Ta 5d": {"electrons_per_atom": 3.8, "centre_eV": -3.43, "lower_mark_eV": -6.1, "upper_mark_eV": -1.0}, "Ru 4d": {"electrons_per_atom": 7.3, "centre_eV": -2.63, "lower_mark_eV": -5.6, "upper_mark_eV": -0.6}, "Rh 4d": {"electrons_per_atom": 8.2, "centre_eV": -3.15, "lower_mark_eV": -5.7, "upper_mark_eV": -1.1}, "Pt 5d": {"electrons_per_atom": 8.7, "centre_eV": -4.35, "lower_mark_eV": -6.0, "upper_mark_eV": -1.7}}, "states_at_the_fermi_level_per_eV_per_atom": 0.44, "mean_states_per_eV_per_atom_in_ranges_from_the_fermi_level": {"−1.5 to 0 eV": 0.89, "−0.3 to 0 eV": 0.51, "0 to 0.3 eV": 0.45, "0 to 1.5 eV": 0.49}, "shares_at_the_fermi_level_percent": {"Ru 4d": 39, "Rh 4d": 27, "Pt 5d": 15, "Ta 5d": 9, "the rest": 10}, "states_at_the_fermi_level_per_eV_per_atom_of_its_element": {"Ta 5d": 0.16, "Ru 4d": 0.67, "Rh 4d": 0.47, "Pt 5d": 0.26}}, "ground_state": {"method": "r²SCAN", "program": "our DFT code", "energy_above_hull_meV_per_atom": 0, "magnetic_order": "none"}, "notes_on_the_results": {"notes": ["Within 1.5 eV of the Fermi level the density of states, per eV and atom and averaged over about 0.1 eV, is highest (1.22) at −1.45 eV. Within 1.5 eV of the Fermi level it is lowest (0.17) at +1.05 eV."]}, "run_times": {"this_property": ["Our DFT code, r²SCAN single point with density of states (4 atoms, 9×9×9 k-mesh, 17×17×17 k-mesh for the density of states): 32 s on 4 vCPUs (AMD EPYC)."]}}